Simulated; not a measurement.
{"formula": "Rb4YNp3S8", "space_group": "R-3m", "property": "refractive index and optical absorption", "method": {"name": "r²SCAN+rVV10 by independent particles, moved to HSE06's gap, without excitons, local fields, phonons or spin–orbit coupling", "program": "dft", "known_error": "In our test on PbTe, whose gap spin–orbit coupling nearly closes, this method falsely made it a solar cell of 28% efficiency."}, "notes": ["Spin–orbit coupling, which is left out, splits a partly filled f shell, and may change the gap and this spectrum markedly.", "The onsets share the error of HSE06's gap. We have no test on such magnets, and in our tests on four magnetic dioxides of actinides HSE06 missed the measured gap by 0.3 eV on average.", "The remaining notes are on the crystal's structure and ground state.", "A partly filled 5f shell has several states in r²SCAN, and a calculation can end in one that is up to 0.1 eV per atom above the lowest, with another gap and another ranking of the magnetic orders.", "The ground state's moments on neptunium are the spins alone, without the orbital moments that spin–orbit coupling brings. The real moments on neptunium, and their order, may be quite different, or they may vanish.", "r²SCAN puts the filled 5f levels of neptunium too high and the empty ones too low, so the real gap may be much wider than r²SCAN's.", "The ground state's two gaps alone don't show whether spin–orbit coupling has inverted the bands.", "With spin–orbit coupling a gap in r²SCAN+rVV10 is usually too narrow, unless the bands are inverted, so it needn't be nearer the real one than the gap without.", "r²SCAN+rVV10 can choose the wrong magnetic order, or give one to a crystal that really has none."], "caution": "Some of these results are doubtful; see the notes after them.", "structure": {"cell": {"a": 8.287, "c": 22.776}, "sites": [["Rb", "3a", 0, 0, 0], ["Rb", "9e", 0.5, 0, 0], ["Y", "3b", 0, 0, 0.5], ["Np", "9d", 0.5, 0, 0.5], ["S", "6c", 0, 0, 0.2322], ["S", "18h", 0.1637, 0.8363, 0.5652]], "relaxed_in": "r²SCAN+rVV10", "starting_structure": "a calculated one from the Alexandria database"}, "values": {"refractive_index_at_long_wavelengths": 2.34, "electronic_permittivity": 5.49, "refractive_index_at_589_nm": 2.59, "refractive_index_at_589_nm_by_polarisation": {"across c": 2.76, "along c": 2.24}, "birefringence_at_long_wavelengths": 0.354, "birefringence_at_589_nm": 0.521, "abbe_number": null, "onset_of_direct_absorption_at_1_per_μm_eV": 1.54, "onset_above_band_gap_eV": 0.06, "onset_of_direct_absorption_at_10_per_μm_eV": 2.04, "direct_absorption_at_589_nm_per_μm": 10, "efficiency_of_an_ideal_solar_cell_0.5_μm_thick_by_direct_absorption_percent": 29.7}, "ground_state": {"method": "r²SCAN+rVV10", "program": "dft", "energy_above_hull_meV_per_atom": 0, "magnetic_order": "ferromagnetic", "kind_of_order_is_decided_in_this_method": false}, "notes_on_the_results": {"notes": ["Spin–orbit coupling takes much of r²SCAN+rVV10's gap, so this spectrum, which lacks it, may be far from the real one.", "Every transition is moved up by 0.90 eV, which makes the least direct gap 1.48 eV, as in HSE06. That is also its band gap. The calculated cell is nearly 4 copies of a smaller one, whose bands it folds together, so the least direct gap here may be an indirect gap of that smaller cell.", "The transition across r²SCAN+rVV10's least direct gap, at Γ in this cell's folded zone, is weak: its Kane energy 2|p|²/m is 0.19 eV, as a mean over polarisations (0.29 across c and 0.00 along c). Several states lie at each end, and the Kane energy is summed over those at one end. The first transition at that point whose mean Kane energy is 1 eV or more lies 0.29 eV higher.", "Some polarisation reaches 1 per μm at 1.52 eV, and at 2.09 eV all of them do, a spread of 0.57 eV. By axis, it is first reached at 1.52 eV across c and 2.09 eV along c.", "Up to 8 eV, the mean ε₂, smoothed by 0.1 eV, has peaks of 3.9 at 2.4 eV and 5.2 at 5.8 eV.", "Light of 589 nm lies above the direct gap, so the index there is the real part of a complex one, which we haven't tested and which can change fast with the wavelength. The mean index doesn't rise from 656 nm to 486, where it is 2.71 and 2.00, so it has no Abbe number.", "Sunlight (AM1.5G) offers 29.5 mA/cm² above the band gap of 1.48 eV, of which a film 500 nm thick on a mirror, with no reflection at its front, absorbs 27.2. With only the radiative loss of a perfect absorber with that gap, a film's efficiency would be 29.7%. That is as uncertain as the absorption near the edge.", "The shift exceeds the gap that it corrects, so the strength of the absorption near the edge is uncertain. Where that absorption is strong, the index is uncertain too, even at long wavelengths. In a magnet one shift for all transitions is crude, and those within an ion's own shell, which colour many such crystals, are missing. With Np, spin–orbit coupling could lower the edge by anything from almost nothing to about 1.2 eV, and no value from this spectrum is corrected for that. If p, d or f levels of Np form a band edge, spin–orbit coupling mixes them, which can brighten a weak or forbidden transition, though not one that parity forbids, and can shrink the spread between polarisations. r²SCAN+rVV10 misplaces the f levels of Np, so the transitions from or to them are unreliable.", "The remaining notes are on the crystal's structure and ground state.", "The magnetic order is undecided, since the lowest states are too close to rank with confidence.", "The gap depends on the order: in r²SCAN+rVV10 and on the same k-points, another state, with opposed spins and no net moment, has a gap that is 0.14 eV wider."]}, "run_times": {"this_property": ["HSE06 single point with band energies, 2 runs (16 atoms, 16 k-points, bands at 2 k-points, spin-polarised): 1.9 to 5.3 min each on 16 vCPUs (Intel Xeon).", "PBEsol+U single point, 2 runs (16 atoms, 9 k-points, spin-polarised): 24 s to 4.1 min each on 4 vCPUs (Intel Xeon).", "PBEsol+U search for the lowest filling of the orbitals (16 atoms, 9 k-points, spin-polarised, light settings): 3.0 min on 4 vCPUs (Intel Xeon).", "r²SCAN+rVV10 single point with independent-particle optics, 2 runs (16 atoms, 98 k-points, spin-polarised): 97 s (1 k-point for the optics, 66 empty bands) and 6.6 min (122 empty bands, k·p interpolation between the k-points) on 16 vCPUs (Intel Xeon).", "Together these used 4.6 vCPU-hours."]}}